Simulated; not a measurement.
{"formula": "Sn3O4", "space_group": "P4_2/mbc", "property": "point defect", "of": {"defect": "O vacancy", "site": ["O", "8g", 0.3314, 0.8314, 0.25]}, "method": {"name": "DD-RSH-CAM supercell at one k-point, with the atoms held where r²SCAN left them after a search in PBEsol, and corrected for its size", "program": "VASP 6.6.1, with our DFT code for the band gap and the permittivities, and pydefect 0.10.1 for the correction", "known_error": "Seven anion vacancies' levels were 0.2 eV from measured ones on average."}, "notes": ["The remaining notes are on the crystal's structure and ground state.", "The gap in r²SCAN is typically 20 to 30% too narrow, by our tests."], "caution": "Some of these results are doubtful; see the notes after them.", "structure": {"cell": {"a": 8.679, "c": 6.221}, "sites": [["Sn", "4d", 0, 0.5, 0.25], ["Sn", "8h", 0.1482, 0.1657, 0], ["O", "8g", 0.3314, 0.8314, 0.25], ["O", "8h", 0.1002, 0.6245, 0]], "relaxed_in": "r²SCAN", "starting_structure": "a guess, made by putting other elements into another crystal's structure, and relaxing or resizing it with learned potentials"}, "values": {"host_band_gap_eV": 2.91, "stable_charges": [2, 1, 0, -1, -2], "transition_levels": [{"charges": "+2/+1", "above_valence_band_eV": 0.88, "below_conduction_band_eV": 2.03}, {"charges": "+1/0", "above_valence_band_eV": 1.09, "below_conduction_band_eV": 1.82}, {"charges": "0/-1", "above_valence_band_eV": 2.34, "below_conduction_band_eV": 0.58}, {"charges": "-1/-2", "above_valence_band_eV": 2.62, "below_conduction_band_eV": 0.29}]}, "ground_state": {"method": "r²SCAN", "program": "our DFT code", "energy_above_hull_meV_per_atom": 38, "magnetic_order": "none"}, "notes_on_the_results": {"notes": ["Charges from +2 to −2 were calculated, in a supercell of 56 atoms whose images lie 10.7 Å apart. There, at one mean-value k-point, away from Γ, VASP relaxed 17 defect structures with PBEsol, and then, with r²SCAN, the best at each charge that the defect held. A relaxation stops, often at its first step in the second functional, once it is predicted to gain under 4 meV more in the first or 8 meV in the second, and that gain is counted. One that runs out of steps may have up to 50 meV left. The size correction (after Kumagai and Oba) uses a static permittivity of 11.0 to 14.0 by axis. Of three sites it is on the one that is lowest at a charge of 0, by 0.04 and 0.06 eV in PBEsol. Its other charges were started only there, and on another site its levels may differ.", "VASP then ran DD-RSH-CAM on five of the defect's structures and on the perfect cell, with the atoms held. Those are the states that were stable in r²SCAN or might become so, and the hybrid hasn't tested any other charge. The valence-band top is the perfect cell's highest level, moved by r²SCAN's step from its k-point to the true top, and the gap of 2.9 eV is DD-RSH-CAM's by our DFT code. These values leave out spin–orbit coupling, which hardly changes the ground state's gap. DD-RSH-CAM's share of exact exchange falls from 100% at short range to 19% at long range, which is the inverse of the crystal's electronic permittivity, and is half way between at 0.4 Å.", "As the Fermi level rises through the gap, the defect's charge goes from +2 to +1, then 0, then −1, then −2. (+2/+1) lies 0.88 eV above the valence-band top and 2.03 eV below the conduction-band bottom. (+1/0) lies 1.09 eV above the valence-band top and 1.82 eV below the conduction-band bottom. (0/−1) lies 2.34 eV above the valence-band top and 0.58 eV below the conduction-band bottom. (−1/−2) lies 2.62 eV above the valence-band top and 0.29 eV below the conduction-band bottom.", "Counting from the valence-band top, the study from r²SCAN's energies, in HSE06's gap of 2.4 eV, has (+2/+1) at 0.53 eV; (+1/0) at 0.67 eV; (0/−1) at 1.99 eV; (−1/−2) at 2.26 eV. That puts (+2/+1) 1.83 eV, (+1/0) 1.69 eV, (0/−1) 0.37 eV and (−1/−2) 0.10 eV below HSE06's conduction-band bottom.", "At a charge of 0, its 3 nearest Sn (at first 2.07 to 2.13 Å away) move about 0.15 Å inwards. At a charge of −1, with one unpaired electron and 48% of the atoms' spin on two Sn, its 3 nearest Sn (at first 2.07 to 2.13 Å away) move by up to 0.4 Å inwards. At a charge of +1, with one unpaired electron and 53% of the atoms' spin on three Sn, its 3 nearest Sn (at first 2.07 to 2.13 Å away) move by up to 0.1 Å outwards and 0.2 Å inwards. At a charge of −2, its 3 nearest Sn (at first 2.07 to 2.13 Å away) move by up to 0.2 Å outwards and 0.7 Å inwards, and two Sn have formed a bond of 3.27 Å. At a charge of +2, its 3 nearest Sn (at first 2.07 to 2.13 Å away) move by up to 0.3 Å outwards and 0.2 Å inwards.", "That near the conduction-band bottom, and at so high a charge, (−1/−2) may not lie in the gap at all, given the error of the correction for the cell's size.", "The charge +1 is stable by only 0.11 eV, which is within this method's error, so it may not be stable at all. In our tests on nine oxides of Zn, Cd or main-group metals, DD-RSH-CAM's gap was always wider than the measured one, by 0.7 eV on average. So this gap may be too wide, and levels may lie nearer one edge or both than is given.", "The remaining notes are on the crystal's structure and ground state.", "The crystal's relaxation began in space group Pbam with 28 atoms in the primitive cell, and ended within 0.03 Å of the higher symmetry of space group P4_2/mbc."]}, "run_times": {"this_property": ["Our DFT code, r²SCAN DFPT permittivity and Born charges with their ground state (28 atoms, 45 k-points, further k-points of its own for the field's response): 35 s on 16 vCPUs (AMD EPYC).", "Our DFT code, RPA@r²SCAN dielectric matrix at one q-point with its ground state (28 atoms, 2 k-points, 1,955 empty bands, 150 eV screening cutoff): 2.9 min on 16 vCPUs (Intel Xeon).", "Our DFT code, DD-RSH-CAM single point (28 atoms, 36 k-points): 66 s on 32 vCPUs (AMD EPYC).", "Our DFT code, DD-RSH-CAM's screened stand-in single point with band energies (28 atoms, 36 k-points, bands at 1 k-point): 2.5 min on 32 vCPUs (Intel Xeon).", "Our DFT code, r²SCAN single point (28 atoms, 24 k-points): 21 s on 4 vCPUs (Intel Xeon).", "Our DFT code, r²SCAN single point (28 atoms, 72 k-points): 9 s on 16 vCPUs (Intel Xeon).", "Our DFT code, HSE06 single point with band energies (28 atoms, 36 k-points, bands at 1 k-point): 83 s on 32 vCPUs (Intel Xeon).", "Our DFT code, r²SCAN single point with band energies (28 atoms, 54 k-points, bands at 4 k-points): 8 s on 16 vCPUs (Intel Xeon).", "Our DFT code, r²SCAN DFPT Γ-point phonons, permittivity and Born charges with their ground state (28 atoms, 45 k-points, further k-points of its own for the field's response): 3.1 min on 16 vCPUs (Intel Xeon).", "pydefect, finite-size charge corrections, 20 runs: 2 to 3 s each on 4 vCPUs, summing to 41 s.", "Its runs, timed or not, include those on the perfect crystal, and the semilocal search for the defect's structures."]}}